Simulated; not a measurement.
{"series": "On fluorinated α-Al₂O₃(0001), with 10.2 F per nm², one Al atom takes one SCH₃ after another", "what_changes": "their number", "about": "These values are gathered from the members' own records, and the series may have further members that aren't given here. A pair of members is compared in the methods that have both. The methods disagree on it if two put it in opposite orders, each by more than any stated margin, and it's otherwise too close to tell if one is within that margin. Signs are counted likewise. A percentage is null where the mean size is within the margin. Agreement between methods doesn't show that they're right.", "quantities": [{"quantity": "the energy to take up the last ligand from its acid, in eV", "methods_and_checks": ["A model of a step in thermal atomic layer etching. Materials and reagents are varied systematically, so this pair needn't be a known or workable etch. Each value is the energy of its equation's right side less the left, so a large positive one is a very unfavourable step. What isn't in square brackets is a gas. Each gas is the one written molecule, though some would condense or form dimers, as those of Al and Ga do strongly. Plane-wave PAW DFT, with no zero-point terms. Learned potentials proposed the structures, r²SCAN+rVV10 converged them, and any other method is a single point on those. RPBE has no dispersion term, so can put a state that dispersion binds, as it does a large adsorbed molecule, far too high. This sort missed our check against the temperatures at which chlorosilanes and TiCl₄ begin to etch fluoride powders, which tests only an order. Over 17 cases, the energy of an atom's whole removal from one flat face in r²SCAN+rVV10 put 28 of 38 like pairs (74%) in the measured order, where the mark was 75% and chance gives 50%. Those cases rest on seven slabs, and no other ligand or sort of surface was tested. With two or more ligands on the atom, one search alone can miss a far lower form. "], "members": [{"member": "1", "note": "[surface] + CH₃SH → [Al with 1 SCH₃] + HF. It starts from a rebuilt surface, 0.97 eV below the prepared one in r²SCAN+rVV10, in which the Al atom has moved 5.5 Å and has 3 F and 3 O as neighbours. Its own record lists a doubt.", "r²SCAN+rVV10": 0.13, "HSE06-D3(BJ)": -0.12, "rev-vdW-DF2": 0.1, "ωB97M-V": 0.11}, {"member": "2", "note": "[Al with 1 SCH₃] + CH₃SH → [Al with 2 SCH₃] + HF. It starts from a rebuilt surface, 0.97 eV below the prepared one in r²SCAN+rVV10, in which the Al atom has moved 5.5 Å and has 3 F and 3 O as neighbours. Its own record lists a doubt.", "r²SCAN+rVV10": 0.53, "HSE06-D3(BJ)": 0.26, "rev-vdW-DF2": 0.49, "RPBE": 0.84, "ωB97M-V": 0.49}, {"member": "3", "note": "[Al with 2 SCH₃] + CH₃SH → [Al with 3 SCH₃] + HF. It starts from a rebuilt surface, 0.97 eV below the prepared one in r²SCAN+rVV10, in which the Al atom has moved 5.5 Å and has 3 F and 3 O as neighbours. With 3 SCH₃, 1 of the surface's own F has gone to a new site, and that state's energy includes this, on which the methods can differ much. Its own record lists a doubt.", "r²SCAN+rVV10": 0.83, "HSE06-D3(BJ)": 0.5, "rev-vdW-DF2": 0.68, "RPBE": 0.77, "ωB97M-V": 0.79}]}, {"quantity": "the energy for the atom to leave with its ligands, in eV", "methods_and_checks": ["A model of a step in thermal atomic layer etching. Materials and reagents are varied systematically, so this pair needn't be a known or workable etch. Each value is the energy of its equation's right side less the left, so a large positive one is a very unfavourable step. What isn't in square brackets is a gas. Each gas is the one written molecule, though some would condense or form dimers, as those of Al and Ga do strongly. Plane-wave PAW DFT, with no zero-point terms. Learned potentials proposed the structures, r²SCAN+rVV10 converged them, and any other method is a single point on those. RPBE has no dispersion term, so can put a state that dispersion binds, as it does a large adsorbed molecule, far too high. This sort missed our check against the temperatures at which chlorosilanes and TiCl₄ begin to etch fluoride powders, which tests only an order. Over 17 cases, the energy of an atom's whole removal from one flat face in r²SCAN+rVV10 put 28 of 38 like pairs (74%) in the measured order, where the mark was 75% and chance gives 50%. Those cases rest on seven slabs, and no other ligand or sort of surface was tested. With two or more ligands on the atom, one search alone can miss a far lower form. "], "members": [{"member": "1", "note": "[Al with 1 SCH₃] → [vacancy] + AlF₂(SCH₃). It starts from a rebuilt surface, 0.97 eV below the prepared one in r²SCAN+rVV10, in which the Al atom has moved 5.5 Å and has 3 F and 3 O as neighbours. Its own record lists a doubt.", "r²SCAN+rVV10": 5.04, "HSE06-D3(BJ)": 5.04, "rev-vdW-DF2": 4.49, "RPBE": 3.14, "ωB97M-V": 4.92}, {"member": "2", "note": "[Al with 2 SCH₃] → [vacancy] + AlF(SCH₃)₂. It starts from a rebuilt surface, 0.97 eV below the prepared one in r²SCAN+rVV10, in which the Al atom has moved 5.5 Å and has 3 F and 3 O as neighbours. Its own record lists a doubt.", "r²SCAN+rVV10": 5.29, "HSE06-D3(BJ)": 5.45, "rev-vdW-DF2": 4.76, "RPBE": 3.07, "ωB97M-V": 5.21}, {"member": "3", "note": "[Al with 3 SCH₃] → [vacancy] + Al(SCH₃)₃. It starts from a rebuilt surface, 0.97 eV below the prepared one in r²SCAN+rVV10, in which the Al atom has moved 5.5 Å and has 3 F and 3 O as neighbours. With 3 SCH₃, 1 of the surface's own F has gone to a new site, and that state's energy includes this, on which the methods can differ much. Its own record lists a doubt.", "r²SCAN+rVV10": 5.23, "HSE06-D3(BJ)": 5.6, "rev-vdW-DF2": 4.83, "RPBE": 3.08, "ωB97M-V": 5.2}], "agreement": {"margin": 0.03, "all methods but RPBE": {"on_each_member's_sign": {"agree": 3, "disagree": 0}, "on_each_pair's_order": {"agree": 2, "disagree": 1}}, "all methods": {"on_each_member's_sign": {"agree": 3, "disagree": 0}, "on_each_pair's_order": {"agree": 0, "disagree": 3}}, "HSE06-D3(BJ) against r²SCAN+rVV10": {"on_each_member's_sign": {"agree": 3, "disagree": 0}, "on_each_pair's_order": {"agree": 2, "disagree": 1}, "mean_difference": 0.177, "mean_absolute_difference_as_percent_of_the_mean_size": 3.4, "mean_absolute_difference_in_changes_between_members_as_percent_of_their_mean_size": 148.0}, "rev-vdW-DF2 against r²SCAN+rVV10": {"on_each_member's_sign": {"agree": 3, "disagree": 0}, "on_each_pair's_order": {"agree": 2, "disagree": 1}, "mean_difference": -0.493, "mean_absolute_difference_as_percent_of_the_mean_size": 9.5, "mean_absolute_difference_in_changes_between_members_as_percent_of_their_mean_size": 60.0}, "ωB97M-V against r²SCAN+rVV10": {"on_each_member's_sign": {"agree": 3, "disagree": 0}, "on_each_pair's_order": {"agree": 2, "disagree": 0, "too_close_to_tell": 1}, "mean_difference": -0.0767, "mean_absolute_difference_as_percent_of_the_mean_size": 1.5, "mean_absolute_difference_in_changes_between_members_as_percent_of_their_mean_size": 36.0}, "RPBE against r²SCAN+rVV10": {"on_each_member's_sign": {"agree": 3, "disagree": 0}, "on_each_pair's_order": {"agree": 0, "disagree": 2, "too_close_to_tell": 1}, "mean_difference": -2.09, "mean_absolute_difference_as_percent_of_the_mean_size": 40.3, "mean_absolute_difference_in_changes_between_members_as_percent_of_their_mean_size": 128.0}}}, {"quantity": "the energy of the whole removal from this site, in eV", "methods_and_checks": ["A model of a step in thermal atomic layer etching. Materials and reagents are varied systematically, so this pair needn't be a known or workable etch. Each value is the energy of its equation's right side less the left, so a large positive one is a very unfavourable step. What isn't in square brackets is a gas. Each gas is the one written molecule, though some would condense or form dimers, as those of Al and Ga do strongly. Plane-wave PAW DFT, with no zero-point terms. Learned potentials proposed the structures, r²SCAN+rVV10 converged them, and any other method is a single point on those. RPBE has no dispersion term, so can put a state that dispersion binds, as it does a large adsorbed molecule, far too high. This sort missed our check against the temperatures at which chlorosilanes and TiCl₄ begin to etch fluoride powders, which tests only an order. Over 17 cases, the energy of an atom's whole removal from one flat face in r²SCAN+rVV10 put 28 of 38 like pairs (74%) in the measured order, where the mark was 75% and chance gives 50%. Those cases rest on seven slabs, and no other ligand or sort of surface was tested. With two or more ligands on the atom, one search alone can miss a far lower form. "], "members": [{"member": "1", "note": "[surface] + CH₃SH → [vacancy] + AlF₂(SCH₃) + HF. It starts from a rebuilt surface, 0.97 eV below the prepared one in r²SCAN+rVV10, in which the Al atom has moved 5.5 Å and has 3 F and 3 O as neighbours. Its own record lists a doubt.", "r²SCAN+rVV10": 5.17, "HSE06-D3(BJ)": 4.92, "rev-vdW-DF2": 4.59, "RPBE": 3.54, "ωB97M-V": 5.03}, {"member": "2", "note": "[surface] + 2 CH₃SH → [vacancy] + AlF(SCH₃)₂ + 2 HF. It starts from a rebuilt surface, 0.97 eV below the prepared one in r²SCAN+rVV10, in which the Al atom has moved 5.5 Å and has 3 F and 3 O as neighbours. Its own record lists a doubt.", "r²SCAN+rVV10": 5.95, "HSE06-D3(BJ)": 5.59, "rev-vdW-DF2": 5.34, "RPBE": 4.3, "ωB97M-V": 5.82}, {"member": "3", "note": "[surface] + 3 CH₃SH → [vacancy] + Al(SCH₃)₃ + 3 HF. It starts from a rebuilt surface, 0.97 eV below the prepared one in r²SCAN+rVV10, in which the Al atom has moved 5.5 Å and has 3 F and 3 O as neighbours. Its own record lists a doubt.", "r²SCAN+rVV10": 6.72, "HSE06-D3(BJ)": 6.24, "rev-vdW-DF2": 6.1, "RPBE": 5.09, "ωB97M-V": 6.59}], "agreement": {"margin": 0.03, "all methods but RPBE": {"on_each_member's_sign": {"agree": 3, "disagree": 0}, "on_each_pair's_order": {"agree": 3, "disagree": 0}}, "all methods": {"on_each_member's_sign": {"agree": 3, "disagree": 0}, "on_each_pair's_order": {"agree": 3, "disagree": 0}}, "HSE06-D3(BJ) against r²SCAN+rVV10": {"on_each_member's_sign": {"agree": 3, "disagree": 0}, "on_each_pair's_order": {"agree": 3, "disagree": 0}, "mean_difference": -0.363, "mean_absolute_difference_as_percent_of_the_mean_size": 6.1, "mean_absolute_difference_in_changes_between_members_as_percent_of_their_mean_size": 14.8}, "rev-vdW-DF2 against r²SCAN+rVV10": {"on_each_member's_sign": {"agree": 3, "disagree": 0}, "on_each_pair's_order": {"agree": 3, "disagree": 0}, "mean_difference": -0.603, "mean_absolute_difference_as_percent_of_the_mean_size": 10.1, "mean_absolute_difference_in_changes_between_members_as_percent_of_their_mean_size": 2.6}, "ωB97M-V against r²SCAN+rVV10": {"on_each_member's_sign": {"agree": 3, "disagree": 0}, "on_each_pair's_order": {"agree": 3, "disagree": 0}, "mean_difference": -0.133, "mean_absolute_difference_as_percent_of_the_mean_size": 2.2, "mean_absolute_difference_in_changes_between_members_as_percent_of_their_mean_size": 0.6}, "RPBE against r²SCAN+rVV10": {"on_each_member's_sign": {"agree": 3, "disagree": 0}, "on_each_pair's_order": {"agree": 3, "disagree": 0}, "mean_difference": -1.64, "mean_absolute_difference_as_percent_of_the_mean_size": 27.5, "mean_absolute_difference_in_changes_between_members_as_percent_of_their_mean_size": 1.3}}}]}